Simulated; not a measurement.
{"formula": "Au2O(TeO3)2", "space_group": "Pba2", "property": "relaxed structure and formation energy", "method": {"name": "r²SCAN+rVV10", "program": "dft", "known_error": "On layered crystals in our tests, it missed measured formation enthalpies by 0.08 eV per atom and volumes by 1.9% on average. Its competing phases and elements may have used any of our builds. Put on one zero, their energies agreed within 0.13 meV per atom in nine of ten, but about one magnetic run in fifty ended in another state."}, "notes": ["A learned potential took the relaxation's first steps, and DFT finished it. No distortion of lower symmetry was looked for, except any that an order of spins or orbitals brings, so the crystal may be unstable against one.", "The values with spin–orbit coupling rest on a further run, with no atom moved. All the others leave it out.", "The hull is built from a list of measured and predicted phases of these elements, in the same method. Most of those were relaxed by a learned potential and then loosely by DFT, which in a few left the potential's cell as it was.", "In our tests the cohesive energies of 22 transition metals missed by 0.4 eV per atom on average, and a compound carries its elements' errors in proportion.", "A label such as O1 counts that element's sites, in the structure's order.", "The formation energy is relative to fcc Au, trigonal Te and O₂ molecules.", "Our list of phases has no other structure of this formula, so none was compared.", "In our tests on compounds of Rh, Ir, Pd, Pt or Au with oxygen or a halogen, the gap in r²SCAN+rVV10 was typically 30 to 50% narrower than HSE06's, which may itself be too wide."], "values": {"formation_energy_eV_per_atom": -0.647, "energy_above_hull_meV_per_atom": 117, "cohesive_energy_eV_per_atom": 3.61, "band_gap_eV": 1.51, "gap_is_direct": true, "least_direct_gap_eV": 1.51, "density_g_per_cm3": 7.8, "volume_Å3_per_atom": 14.74, "magnetic_order": "none", "formation_energy_with_spin_orbit_eV_per_atom": -0.653, "band_gap_with_spin_orbit_eV": 1.55, "least_direct_gap_with_spin_orbit_eV": 1.55, "dimensions_of_bonding": 2, "is_polar": true, "nearest_neighbours_Å": {"Te–O": 1.89, "Au–O": 1.97}, "neighbours": {"Au": "5 O (4 at 1.97 to 2.04 and 1 at 2.85 Å) [AuO₄ square, angles 86 to 95°; 1 more O at 3.10 Å]", "Te": "3 O (1 at 1.89, 1 at 1.90 and 1 at 1.92 Å) [TeO₃ trigonal pyramid]", "O1": "2 Au at 1.97 Å (100° apart)", "O2": "1 Te at 1.92 Å and 1 Au at 2.00 Å (Te–O–Au 118°)", "O3": "1 Te at 1.90 Å and 2 Au at 2.04 and 2.85 Å", "O4": "1 Te at 1.89 Å and 1 Au at 1.99 Å (Te–O–Au 121°)"}, "shortest_distances_of_other_pairs_Å": {"Au–Au": 3.03}, "lowest_mixture_of_other_formulas": [{"formula": "TeO3", "space_group": "R-3c", "share_of_atoms": 0.727, "formation_energy_eV_per_atom": -1.014, "structure_is_from": "the Materials Project"}, {"formula": "Au2O3", "space_group": "Fdd2", "share_of_atoms": 0.151, "formation_energy_eV_per_atom": -0.173, "structure_is_from": "the Materials Project"}, {"formula": "Au", "share_of_atoms": 0.121}], "energy_above_that_mixture_meV_per_atom": 117}, "structure": {"cell": {"a": 6.848, "b": 11.926, "c": 3.97}, "sites": [["Au", "4c", 0.1883, 0.0665, 0], ["Te", "4c", 0.1251, 0.3266, 0.3091], ["O", "2a", 0, 0, 0.681], ["O", "4c", 0.0356, 0.2099, 0.0133], ["O", "4c", 0.1375, 0.6279, 0.3749], ["O", "4c", 0.1616, 0.4253, 0.9423]], "relaxed_in": "r²SCAN+rVV10", "before_relaxation": {"source": "a guess, made by putting other elements into another crystal's structure, and relaxing or resizing it with learned potentials", "space_group": "Pba2", "cell": {"a": 7.044, "b": 11.493, "c": 4.239}, "sites": [["Au", "4c", 0.1852, 0.0631, 0], ["Te", "4c", 0.1109, 0.3298, 0.2975], ["O", "2a", 0, 0, 0.6932], ["O", "4c", 0.0207, 0.2043, 0.0406], ["O", "4c", 0.1443, 0.6196, 0.3619], ["O", "4c", 0.1576, 0.4216, 0.9325]]}}, "notes_on_the_results": {"notes": ["Through its 5 O, Au shares corners with 3 Au (Au–O–Au 100 to 107°) and 4 Te. Through its 3 O, Te shares corners with 4 Au.", "The strongest bonds, judged by their lengths, form layers, and the shortest contact between those is Te–O at 2.79 Å.", "No moments survive from a start with parallel spins.", "The band gap is direct, at the zone-boundary point k = (0, 0, 0.5). Here k is in the reciprocal axes of the conventional cell."]}, "run_times": {"relaxation_and_ground_state": ["The learned potential PET-MAD, first guess at the structure, which DFT may not use (22 atoms): 19 s on 4 vCPUs (AMD EPYC).", "r²SCAN+rVV10 single point, 2 runs (22 atoms): 14 s (24 k-points) and 40 s (30 k-points, spin-polarised) on 4 vCPUs (AMD EPYC).", "r²SCAN+rVV10 relaxation, 2 runs (22 atoms): 15 s (30 k-points, 8 steps) and 17 s (112 k-points, 2 steps) on 16 vCPUs (AMD EPYC).", "r²SCAN+rVV10 single point with band energies, 3 runs (22 atoms, 30 k-points): from 11 s (bands at 18 k-points) to 18 s (bands at 71 k-points) on 16 vCPUs (AMD EPYC), summing to 41 s.", "r²SCAN+rVV10+SOC single point with band energies (22 atoms, 24 k-points, bands at 15 k-points): 25 s on 16 vCPUs (AMD EPYC).", "Together these used 31 vCPU-minutes."]}}